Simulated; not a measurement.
{"formula": "KLiCrCl6", "space_group": "C2", "property": "electric field gradients and quadrupole couplings", "method": {"name": "r²SCAN+U+rVV10 (U = 1 eV on Cr)", "program": "dft", "known_error": "In our tests on 74 crystals, none a known magnet or with a U, 83 quadrupole couplings lay typically 10% from the measured ones, but small ones can be far off, and in four salts with nearly degenerate d orbitals Fe's Mössbauer splittings were mostly 1.6 to 3 times too large."}, "notes": ["The gradients are for atoms at rest. Vzz is the tensor's principal value of largest size. A coupling is the size of eQVzz/h, for the isotope's tabulated quadrupole moment Q (Stone, IAEA, INDC(NDS)-0833, 2021). A site's number counts its element's sites in the structure's order.", "The gradients are those of the magnetic state, whose order, uneven filling of the orbitals or slight distortion can give a site a gradient or an asymmetry that the structure's symmetry forbids. Where it makes a site's atoms differ, the largest is given. An NQR line leaves out the hyperfine field of that order, which would split it.", "The remaining notes are on the crystal's structure and ground state.", "In our tests on five chlorides and bromides, the gap in r²SCAN with a U was up to 1.5 eV too narrow.", "r²SCAN+U+rVV10 can choose the wrong magnetic order, or give one to a crystal that really has none.", "With a U, an order of the d orbitals can distort a crystal far more than it really does."], "caution": "The crystal's structure or ground state is in some doubt; see the notes after the results.", "values": {"sites": {"K": {"Vzz_1e21_V_per_m2": -1.22, "asymmetry": 0.02, "isotope": "39K", "quadrupole_coupling_size_MHz": 1.78, "highest_NQR_line_MHz": 0.888}, "Li": {"Vzz_1e21_V_per_m2": -0.024, "asymmetry": 0.11, "isotope": "7Li", "quadrupole_coupling_size_MHz": 0.023, "highest_NQR_line_MHz": 0.012}, "Cr": {"Vzz_1e21_V_per_m2": -6.36, "asymmetry": 0.02, "isotope": "53Cr", "quadrupole_coupling_size_MHz": 23.1, "highest_NQR_line_MHz": 11.5}, "Cl1": {"Vzz_1e21_V_per_m2": 12.1, "asymmetry": 0.4, "Vzz_axis": "towards a neighbouring Cr", "isotope": "35Cl", "quadrupole_coupling_size_MHz": 23.8, "highest_NQR_line_MHz": 12.2}, "Cl2": {"Vzz_1e21_V_per_m2": 13.9, "asymmetry": 0.18, "Vzz_axis": "towards a neighbouring Cr", "isotope": "35Cl", "quadrupole_coupling_size_MHz": 27.4, "highest_NQR_line_MHz": 13.8}, "Cl3": {"Vzz_1e21_V_per_m2": 13.8, "asymmetry": 0.36, "Vzz_axis": "towards a neighbouring Cr", "isotope": "35Cl", "quadrupole_coupling_size_MHz": 27.2, "highest_NQR_line_MHz": 13.9}}}, "structure": {"cell": {"a": 6.303, "b": 10.709, "c": 6.766, "beta": 90.03}, "sites": [["K", "2a", 0, 0, 0], ["Li", "2b", 0, 0.6705, 0.5], ["Cr", "2b", 0, 0.335, 0.5], ["Cl", "4c", 0.1373, 0.4897, 0.6954], ["Cl", "4c", 0.1715, 0.1873, 0.6978], ["Cl", "4c", 0.21, 0.8186, 0.7034]], "relaxed_in": "r²SCAN+U+rVV10 (U = 1 eV on Cr)", "starting_structure": "a calculated one from the Alexandria database"}, "ground_state": {"method": "r²SCAN+U+rVV10", "program": "dft", "energy_above_hull_meV_per_atom": 116, "magnetic_order": "ferromagnetic", "kind_of_order_is_decided_in_this_method": false}, "notes_on_the_results": {"notes": ["By Löwdin's projections, Cl1's p orbital along the axis of Vzz holds 1.69 electrons, and the two across it 1.88 each on average; Cl2's p orbital along the axis of Vzz holds 1.69 electrons, and the two across it 1.92 each on average; Cl3's p orbital along the axis of Vzz holds 1.67 electrons, and the two across it 1.90 each on average. These counts move charge from anions to cations, so they compare only between sites with like neighbours, and to about 0.03 electron. In our tests such counts followed large changes of a gradient, but not always those of about 10%.", "The remaining notes are on the crystal's structure and ground state.", "The crystal's relaxation began in space group P312 with 9 atoms in the primitive cell, and didn't keep that symmetry.", "The magnetic order is undecided, since the lowest states are too close to rank with confidence.", "The electrons with a U may settle in several states, and this is the lowest that a search found in this cell."]}, "run_times": {"this_property": ["r²SCAN+U+rVV10 single point with electric field gradients (9 atoms, 192 k-points, spin-polarised): 46 s on 16 vCPUs (Intel Xeon).", "r²SCAN+U+rVV10 single point (9 atoms, 192 k-points, spin-polarised): 45 s on 16 vCPUs (Intel Xeon).", "Together these used 24 vCPU-minutes."]}}